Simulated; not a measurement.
{"formula": "Rb4AuICl2", "space_group": "P2/m", "property": "band gap", "method": {"name": "HSE06, without phonons or spin–orbit coupling, but for the values that name the coupling", "program": "dft", "known_error": "In our tests on 150 semiconductors to which it gave 1 to 4 eV, HSE06 missed the measured gap by 0.3 eV on average, and was up to about 1 eV too narrow in ionic ones."}, "notes": ["The change that spin–orbit coupling makes to the gap is from HSE06 made self-consistent with it.", "In our tests on 16 gaps under 4 eV, HSE06 with the coupling was 0.2 eV narrower than measured on average, and it can be 1 eV narrower in an ionic crystal.", "Coordinates of k are in the reciprocal axes of the conventional cell."], "structure": {"cell": {"a": 8.305, "b": 4.797, "c": 8.421, "beta": 109.22}, "sites": [["Rb", "2m", 0.2348, 0, 0.7245], ["Rb", "2n", 0.2501, 0.5, 0.27], ["Au", "1a", 0, 0, 0], ["I", "1e", 0.5, 0.5, 0], ["Cl", "1f", 0, 0.5, 0.5], ["Cl", "1g", 0.5, 0, 0.5]], "relaxed_in": "r²SCAN+rVV10", "starting_structure": "a calculated one from the Alexandria database"}, "values": {"band_gap_eV": 3.82, "gap_type": "direct", "valence_top_at": "zone-boundary point k = (0, 0.5, 0)", "conduction_bottom_at": "zone-boundary point k = (0, 0.5, 0)", "least_direct_gap_eV": 3.82, "band_gap_with_spin_orbit_eV": 3.75, "least_direct_gap_with_spin_orbit_eV": 3.75}, "ground_state": {"method": "r²SCAN+rVV10", "program": "dft", "energy_above_hull_meV_per_atom": 45, "band_gap_eV": 3.54, "band_gap_with_spin_orbit_eV": 3.45, "magnetic_order": "none"}, "notes_on_the_results": {"notes": ["The valence bands are as high at the zone-boundary point k = (0, 0.5, 0.5), to within 0.01 eV.", "The conduction bands are as low at the zone-boundary point k = (0, 0, 0.5), to within 0.01 eV."]}, "run_times": {"this_property": ["HSE06 single point with band energies, 2 runs (8 atoms, bands at 2 k-points): 8 s (12 k-points) and 10 s (16 k-points) on 16 vCPUs (Intel Xeon).", "HSE06+SOC single point with band energies (8 atoms, 12 k-points, bands at 2 k-points): 67 s on 16 vCPUs (Intel Xeon).", "Together these used 23 vCPU-minutes."]}}